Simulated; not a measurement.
{"formula": "Rb2Ag(BF4)F2", "space_group": "P1", "property": "Bader charges", "method": {"name": "r²SCAN, with Bader's analysis of the density", "program": "our DFT code", "known_error": "In our tests on over 100 crystals, our DFT code's and VASP's mean charges of an element differed by 0.01 e in the median, and by about 0.3 e at most, in perchlorates, where our DFT code's match a calculation with all the electrons."}, "notes": ["Sites are numbered by element in the order of the structure's list, and are given only where an element's atoms differ by 0.05 e or more.", "A Bader charge is not an oxidation state: in a salt it's usually smaller, and in an alloy it also counts how the atoms share the space.", "Our own script averages the atoms' charges, and gives any maximum of the density on a bond between two like atoms of a non-metal or metalloid to those atoms.", "The remaining notes are on the crystal's structure and ground state.", "r²SCAN puts Cu's and Ag's filled d levels too high, so such a compound's gap is typically 1 to 2 eV too narrow, and can close."], "structure": {"cell": {"a": 5.088, "b": 5.557, "c": 6.906, "alpha": 68.96, "beta": 70.57, "gamma": 89.61}, "sites": [["Rb", "1a", 0, 0, 0], ["Rb", "1a", 0.4793, 0.4479, 0.084], ["Ag", "1a", 0.2331, 0.7228, 0.5442], ["B", "1a", 0.6849, 0.1836, 0.5708], ["F", "1a", 0.0725, 0.5506, 0.8935], ["F", "1a", 0.4137, 0.8956, 0.1947], ["F", "1a", 0.4147, 0.2157, 0.5578], ["F", "1a", 0.6882, 0.9243, 0.6996], ["F", "1a", 0.7457, 0.3442, 0.6708], ["F", "1a", 0.8809, 0.25, 0.3562]], "relaxed_in": "r²SCAN", "starting_structure": "a calculated one from the Alexandria database"}, "values": {"mean_charges_e": {"Rb": 0.91, "Ag": 0.71, "B": 2.52, "F": -0.84}, "charges_of_unlike_sites_e": {"F1": -0.79, "F2": -0.79, "F3": -0.87, "F4": -0.87, "F5": -0.87, "F6": -0.87}, "mean_basin_volumes_Å3": {"Rb": 25.1, "Ag": 24.3, "B": 1.0, "F": 15.6}}, "ground_state": {"method": "r²SCAN", "program": "our DFT code", "energy_above_hull_meV_per_atom": 34, "magnetic_order": "none"}, "run_times": {"this_property": ["Our DFT code, r²SCAN single point with Bader charges (10 atoms, 280 k-points): 12 s on 16 vCPUs (Intel Xeon)."]}}